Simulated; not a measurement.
{"formula": "CuBeGaSe3", "space_group": "Cm", "property": "point defect", "of": {"defect": "Mg on Ga's site"}, "method": {"name": "r²SCAN supercell at one k-point, searched from several starting structures in PBEsol, corrected for its size, and set against HSE06's band edges", "program": "VASP 6.6.1, with our DFT code for the band edges and the permittivity, and pydefect 0.10.1 for the correction", "known_error": "Twenty-four acceptors' levels were 0.26 eV from measured ones on average, and mostly too deep; formation energies were 0.5 eV off for Schottky and Frenkel pairs, nearly all in halides, and a like calculation of neutral oxygen vacancies was 0.8 eV off."}, "notes": ["Charges from +1 to −1 were calculated, in a supercell of 54 atoms whose images lie 11.5 Å apart. There, at one mean-value k-point, away from Γ, VASP relaxed eight defect structures with PBEsol, and then, with r²SCAN, the best at each charge that the defect held. A relaxation stops, often at its first step in the second functional, once it is predicted to gain under 4 meV more in the first or 8 meV in the second, and that gain is counted. One that runs out of steps may have up to 50 meV left. The size correction (after Kumagai and Oba) uses a static permittivity of 9.7 to 10.3 by axis.", "Only the nearest neighbours are listed, so longer bonds may be left out.", "The remaining notes are on the crystal's structure and ground state.", "r²SCAN puts Cu's and Ag's filled d levels too high, so such a compound's gap is typically 0.6 to 1.1 eV too narrow, and can close."], "structure": {"cell": {"a": 12.736, "b": 3.841, "c": 5.482, "beta": 115.42}, "sites": [["Cu", "2a", 0, 0, 0], ["Be", "2a", 0.3395, 0, 0.3417], ["Ga", "2a", 0.6694, 0, 0.6829], ["Se", "2a", 0.1771, 0, 0.4139], ["Se", "2a", 0.4933, 0, 0.7338], ["Se", "2a", 0.8373, 0, 0.1153]], "relaxed_in": "r²SCAN", "starting_structure": "a calculated one, made by putting other elements into a structure from the Materials Project or the Crystallography Open Database and relaxing it with the learned potential PET-OMat"}, "values": {"host_band_gap_eV": 1.79, "stable_charges": [0, -1], "transition_levels": [{"charges": "0/-1", "above_valence_band_eV": 0.12, "below_conduction_band_eV": 1.67, "kind": "shallow acceptor"}], "formation_energy_with_fermi_level_at_valence_band_top_eV": {"0": 0.57, "-1": 0.69}, "formation_energy_with_fermi_level_in_mid_gap_eV": -0.21, "growth_for_these_energies": {"favours_the_defect": "most", "chemical_potentials_from_elements_at_0_K_eV": {"Mg": -2.47, "Ga": -1.34}, "in_equilibrium_with": ["the phases into which the crystal would decompose, in its place", "solid CuGaSe₂ from the Materials Project", "solid MgSe from the Materials Project", "solid Cu₂GaSe₃ from OQMD"]}}, "ground_state": {"method": "r²SCAN", "program": "our DFT code", "energy_above_hull_meV_per_atom": 27, "magnetic_order": "none"}, "notes_on_the_results": {"notes": ["Aligned by the mean electrostatic potential, HSE06's valence-band top lies 0.58 eV below r²SCAN's, and its conduction-band bottom 0.18 eV above r²SCAN's, whose gap is 1.03 eV with the supercell's settings. Unless it is said below, a deep level stays put while those edges move, so its depth changes by that edge's shift.", "The level (0/−1) is shallow: no deeper state of its hole was found by a search that began in PBEsol, and a hydrogen-like model with a calculated band mass of 0.88 free-electron masses binds it by roughly 0.12 eV.", "At a charge of −1, it has 4 Se at 2.45 to 2.52 Å, where Ga had 4 Se at 2.38 to 2.45 Å.", "These energies put the crystal 27 meV per atom above its competing phases of other formulas, which is within the functional's error, so it is taken as level with them, which narrows the chemical potentials' range or fixes them.", "With the Fermi level less than 1.10 eV below the conduction-band bottom its energy is below zero, so it would form until it had pushed the Fermi level back."]}, "run_times": {"this_property": ["Our DFT code, r²SCAN single point (6 atoms, 72 k-points): 5 s on 4 vCPUs (AMD EPYC 9R45).", "Our DFT code, HSE06 single point with band energies (6 atoms, 135 k-points, bands at 4 k-points): 91 s on 16 vCPUs (AMD EPYC).", "Our DFT code, r²SCAN single point with band energies (6 atoms, 144 k-points, bands at 4 k-points): 9 s on 4 vCPUs (AMD EPYC).", "Our DFT code, r²SCAN DFPT Γ-point phonons, permittivity and Born charges with their ground state (6 atoms, 192 k-points, 1,296-point k-mesh for the density and further k-points of its own for the field's response): 2.0 min on 16 vCPUs (AMD EPYC).", "pydefect, finite-size charge corrections, 7 runs: 2 s each on 4 vCPUs (AMD EPYC), summing to 14 s.", "Its runs, timed or not, include those on the perfect crystal, and any on an element, but not those behind its hull of competing phases."]}}